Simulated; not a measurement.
{"formula": "Rb2USe3S", "space_group": "Immm", "property": "refractive index and optical absorption", "method": {"name": "r²SCAN+rVV10 by independent particles, moved to HSE06's gap, without excitons, local fields, phonons or spin–orbit coupling", "program": "dft", "known_error": "In our test on PbTe, whose gap spin–orbit coupling nearly closes, this method falsely made it a solar cell of 28% efficiency."}, "notes": ["The onsets share the error of HSE06's gap. In our three tests on gaps that end in an empty f level, HSE06 without spin–orbit coupling lay 0 to 1.1 eV above the measured optical gap.", "Coordinates of k are in the reciprocal axes of the conventional cell.", "The remaining notes are on the crystal's structure and ground state.", "With spin–orbit coupling a gap in r²SCAN+rVV10 is usually too narrow, so it needn't be nearer the real one than the gap without."], "caution": "Some of these results are doubtful; see the notes after them.", "structure": {"cell": {"a": 5.138, "b": 5.391, "c": 17.019}, "sites": [["Rb", "4i", 0, 0, 0.3552], ["U", "2a", 0, 0, 0], ["Se", "2d", 0.5, 0, 0.5], ["Se", "4i", 0, 0, 0.1526], ["S", "2b", 0, 0.5, 0.5]], "relaxed_in": "r²SCAN+rVV10", "starting_structure": "a calculated one from the Alexandria database"}, "values": {"refractive_index_at_long_wavelengths": 2.83, "electronic_permittivity": 7.98, "refractive_index_at_589_nm": 2.11, "refractive_index_at_589_nm_by_polarisation": {"along a": 1.73, "along b": 1.96, "along c": 2.56}, "birefringence_at_long_wavelengths": 0.407, "birefringence_at_589_nm": 0.831, "abbe_number": null, "onset_of_direct_absorption_at_1_per_μm_eV": 1.11, "onset_above_band_gap_eV": 0.13, "onset_of_direct_absorption_at_10_per_μm_eV": 1.31, "direct_absorption_at_589_nm_per_μm": 24, "efficiency_of_an_ideal_solar_cell_0.5_μm_thick_by_direct_absorption_percent": 27.8}, "ground_state": {"method": "r²SCAN+rVV10", "program": "dft", "energy_above_hull_meV_per_atom": 50, "magnetic_order": "none"}, "notes_on_the_results": {"notes": ["Spin–orbit coupling takes much of HSE06's gap, so this spectrum, which lacks it, may be far from the real one.", "Every transition is moved up by 0.60 eV, which makes the least direct gap 0.98 eV, as in HSE06. That is also its band gap.", "The transition across r²SCAN+rVV10's least direct gap, at the zone-boundary point k = (0.5, 0.5, 0), is forbidden or nearly so: its Kane energy 2|p|²/m is under 0.01 eV. The first transition at that point whose mean Kane energy is 1 eV or more lies 0.32 eV higher.", "Some polarisation reaches 1 per μm at 1.10 eV, and at 1.34 eV all of them do, a spread of 0.25 eV. By axis, it is first reached at 1.11 eV along a, 1.10 eV along b and 1.34 eV along c.", "Up to 8 eV, the mean ε₂, smoothed by 0.1 eV, has peaks of 11 at 1.5 eV and 8.0 at 4.9 eV.", "Light of 589 nm lies above the direct gap, so the index there is the real part of a complex one, which we haven't tested and which can change fast with the wavelength. The mean index doesn't rise from 656 nm to 486, where it is 2.35 and 2.11, so it has no Abbe number.", "Sunlight (AM1.5G) offers 49.4 mA/cm² above the band gap of 0.98 eV, of which a film 500 nm thick on a mirror, with no reflection at its front, absorbs 44.0. With only the radiative loss of a perfect absorber with that gap, a film's efficiency would be 27.8%. That is as uncertain as the absorption near the edge.", "The shift exceeds the gap that it corrects, so the strength of the absorption near the edge is uncertain. With an empty 5f shell, the real absorption can begin far under HSE06's gap. UO₃'s begins about 1 eV under it (Wei et al., Chem. Sci. 16, 6744, 2025), and uranyl salts absorb from 2.5 eV (Skrodzki et al., Sci. Rep. 8, 11629, 2018), though our HSE06 gives UO₂F₂ a gap of 5.0 eV. If p, d or f levels of uranium form a band edge, spin–orbit coupling mixes them, which can brighten a weak or forbidden transition, though not one that parity forbids, and can shrink the spread between polarisations. r²SCAN+rVV10 misplaces the f levels of uranium, so the transitions from or to them are unreliable.", "Spin–orbit coupling, which is left out, narrows the least direct gap by 0.40 eV, and may move the onsets by as much. A solar cell's efficiency could be far from this one.", "The remaining notes are on the crystal's structure and ground state.", "In r²SCAN+rVV10, a gap as narrow as this crystal's is often half the real one, or less.", "Spin–orbit coupling takes the ground state's density of states at the Fermi level from 0.00 to 0.06 per eV per atom."]}, "run_times": {"this_property": ["HSE06 single point with band energies (7 atoms, 64 k-points, bands at 4 k-points): 1.7 min on 16 vCPUs (AMD EPYC).", "HSE06 single point (7 atoms, 64 k-points): 82 s on 16 vCPUs (AMD EPYC).", "r²SCAN+rVV10 single point with independent-particle optics (7 atoms, 147 k-points, 96 bands, k·p interpolation between the k-points): 64 s on 4 vCPUs (Intel Xeon).", "r²SCAN+rVV10 single point with independent-particle optics (7 atoms, 147 k-points, 1 k-point for the optics, 22 empty bands): 39 s on 4 vCPUs (Intel Xeon).", "Together these used 56 vCPU-minutes."]}}